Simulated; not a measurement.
{"formula": "Ag3AuO2", "space_group": "R-3m", "property": "dielectric response", "method": {"name": "r²SCAN perturbation theory, at 0 K", "program": "dft", "known_error": "In our tests against measurements, in r²SCAN, electronic permittivities over 5, in transition metals' compounds, were typically 16% too high (12 crystals), and static ones under 20 in those compounds were 13% off (10, mostly measured at room temperature)."}, "notes": ["In our tests on crystals that have gaps under 1.5 eV and no Pb or Bi, the electronic permittivity was up to 40% off.", "The indices and the reflectance, at normal incidence, hold well below the gap and above the vibrations, and the polarisability is by Clausius and Mossotti's relation. A single permittivity is a mean over directions, and the single index and the reflectance follow from the mean electronic permittivity. The principal indices are listed lowest first, and the birefringence is their spread.", "Tensors have x along a and y in the plane of a and b, and a Born tensor is that of the atom at its site's listed position, with a row for each direction of the field.", "The listed frequencies are harmonic, at Γ and transverse, with each degenerate set given once. Stability away from Γ wasn't calculated.", "The values leave out spin–orbit coupling.", "The remaining notes are on the crystal's structure and ground state.", "r²SCAN puts Cu's and Ag's filled d levels too high, so such a compound's gap is typically 0.8 to 1.5 eV too narrow, and can close."], "caution": "Some of these results are doubtful; see the notes after them.", "values": {"static_permittivity": 8.98, "electronic_permittivity": 7.03, "ionic_permittivity": 1.95, "refractive_index": 2.65, "principal_refractive_indices": [2.609, 2.609, 2.734], "birefringence": 0.125, "reflectance_below_the_gap": 0.205, "electronic_polarisability_Å3_per_formula_unit": 17.0, "static_permittivity_tensor": [[8.68, 0, 0], [0, 8.68, 0], [0, 0, 9.56]], "electronic_permittivity_tensor": [[6.81, 0, 0], [0, 6.81, 0], [0, 0, 7.47]], "born_charges_e": [{"site": "Ag", "mean": 1.0, "tensor": [[0.59, 0, 0], [0, 1.72, 0.4], [0, 0.47, 0.67]]}, {"site": "Au", "mean": 0.34, "tensor": [[-0.83, 0, 0], [0, -0.83, 0], [0, 0, 2.68]]}, {"site": "O", "mean": -1.66, "tensor": [[-1.32, 0, 0], [0, -1.32, 0], [0, 0, -2.35]]}], "infrared_active_frequencies_cm-1": [48, 68, 76, 118, 238, 544, 551], "permittivity_that_each_adds": [0.79, 0.13, 0.32, 0.06, 0.01, 0.27, 0.37], "other_optical_frequencies_cm-1": [40, 403, 538], "highest_polar_longitudinal_frequency_cm-1": 591}, "structure": {"cell": {"a": 7.059, "c": 7.408}, "sites": [["Ag", "9d", 0.5, 0, 0.5], ["Au", "3b", 0, 0, 0.5], ["O", "6c", 0, 0, 0.2296]], "relaxed_in": "r²SCAN", "starting_structure": "a calculated one, made by putting other elements into a structure from the Materials Project or the Crystallography Open Database and relaxing it with the learned potential PET-OMat"}, "ground_state": {"method": "r²SCAN", "program": "dft", "energy_above_hull_meV_per_atom": 21, "magnetic_order": "none"}, "notes_on_the_results": {"notes": ["The k-mesh may be coarse for the vibrations. It wasn't refined further, since a small error in their forces would change the static permittivity by under 4%.", "The least direct gap is only 0.71 eV in r²SCAN, whose gaps are usually too narrow, so the electronic permittivity and the figures that grow with it may be too large. In our tests r²SCAN's ε∞ was 7% above measurement in GaAs, but 29% in Cu₂O, whose band edge has d states.", "Of the 1.95 that the ions add to the mean permittivity, 0.79 comes from the vibration at 48 cm⁻¹ (kinetic energy 68% Ag and 32% Au), 0.37 from that at 551 cm⁻¹ (88% O and 11% Au) and 0.32 from that at 76 cm⁻¹ (50% Ag and 45% Au). The polar vibrations' mean frequency, weighted by what each adds and taken over inverse squares, is 67 cm⁻¹.", "The lowest optical vibration's kinetic energy is 100% Ag, and the highest one's 88% O and 11% Au.", "The structure's symmetry forbids piezoelectricity."]}, "run_times": {"this_property": ["r²SCAN DFPT Γ-point phonons, permittivity and Born charges with their ground state (6 atoms, 500 k-points, 10×10×10 k-mesh for the density and further k-points of its own for the field's response): 1.9 min on 16 vCPUs (Intel Xeon)."]}}